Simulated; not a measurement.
{"formula": "C10H12Cl2CuN4O2", "space_group": "P-1", "property": "effective masses", "method": {"name": "r²SCAN+rVV10 without spin–orbit coupling or phonons, as the bare bands' conductivity masses, averaged over each edge's carriers at 300 K", "program": "The DFT code and BoltzTraP2 26.3.1"}, "notes": ["A carrier's mass is the harmonic mean over directions.", "The distance to the next band is the least at one k-point, among the states within 0.1 eV of the edge.", "The moments are held in their order, which a real crystal may have lost at 300 K. Another order, even of nearly the same energy, can halve or double a heavy mass.", "Values are capped at 50 mₑ. A heavier mass is only rough, and the interpolation's noise can make it far too light.", "The remaining notes are on the crystal's structure and ground state.", "r²SCAN binds monovalent Cu in halides too weakly against divalent Cu and the metal, by 0.3 to 0.5 eV for each Cu atom in our tests against measurement. So it makes the real CuCl, CuBr and CuI unstable, and halides with less Cu too stable.", "Without a U, the gap in r²SCAN+rVV10 of a compound with moments on an open d shell can be several times too narrow.", "r²SCAN+rVV10 can choose the wrong magnetic order, or give one to a crystal that really has none."], "caution": "Some of these results are doubtful; see the notes after them.", "structure": {"cell": {"a": 3.72, "b": 7.256, "c": 11.428, "alpha": 89.6, "beta": 88.26, "gamma": 82.18}, "sites": [["Cu", "1a", 0, 0, 0], ["C", "2i", 0.0173, 0.4428, 0.7569], ["C", "2i", 0.0454, 0.3368, 0.858], ["C", "2i", 0.1332, 0.9065, 0.2427], ["C", "2i", 0.1689, 0.7931, 0.3428], ["C", "2i", 0.3068, 0.7582, 0.5427], ["O", "2i", 0.2868, 0.869, 0.4378], ["N", "2i", 0.0296, 0.8392, 0.1436], ["N", "2i", 0.0907, 0.6205, 0.3441], ["H", "2i", 0.0849, 0.5835, 0.7587], ["H", "2i", 0.0462, 0.7114, 0.5631], ["H", "2i", 0.1339, 0.3881, 0.9393], ["H", "2i", 0.1934, 0.0482, 0.2427], ["H", "2i", 0.3796, 0.8496, 0.6104], ["H", "2i", 0.4864, 0.3627, 0.4677], ["Cl", "2i", 0.4278, 0.7899, 0.9083]], "relaxed_in": "r²SCAN+rVV10", "starting_structure": "a measured one from the Crystallography Open Database"}, "values": {"electron_mass_mₑ": "over 50", "electron_masses_by_direction_mₑ": {"at 14° from b": "over 50", "at 5° from the normal to the bc plane": "over 50", "at 14° from the normal to the ab plane": "over 50"}, "electron_density_of_states_mass_mₑ": 17, "effective_density_of_conduction_states_at_300_K_per_cm3": 1.7e+21, "distance_to_the_next_conduction_band_of_its_spin_eV": 0.95, "hole_mass_mₑ": 18, "hole_masses_by_direction_mₑ": {"at 22° from [110]": 11, "at 15° from [1−10]": 15, "at 2° from the normal to the ab plane": "over 50"}, "hole_density_of_states_mass_mₑ": 8.5, "effective_density_of_valence_states_at_300_K_per_cm3": 6.3e+20, "distance_to_the_next_valence_band_of_its_spin_eV": 0.3}, "ground_state": {"method": "r²SCAN+rVV10", "program": "dft", "energy_above_hull_meV_per_atom": 283, "magnetic_order": "antiferromagnetic"}, "notes_on_the_results": {"notes": ["Electrons: 69 mₑ at 14° from b, 150 at 5° from the normal to the bc plane and 200 at 14° from the normal to the ab plane, with a harmonic mean of 110. Their density-of-states mass, with all bands and valleys, is 16.9 mₑ. At the edge's own wavevector, the next band of its spin lies 1.13 eV higher. Among the states within 0.1 eV of the edge, that vertical distance falls to about 0.95 eV.", "Holes: 10.9 mₑ at 22° from [110], 14.7 at 15° from [1−10] and 180 at 2° from the normal to the ab plane, with a harmonic mean of 18.1. Their density-of-states mass, with all bands and valleys, is 8.53 mₑ. At the edge's own wavevector, the next band of its spin lies 0.33 eV lower. Among the states within 0.1 eV of the edge, that vertical distance falls to about 0.30 eV.", "The gap of these bands, 1.48 eV, is well under HSE06's, 3.32, but HSE06 can overstate the gaps of such compounds, so either may be the nearer.", "The magnetic cell is twice as large as the crystal's primitive cell. That folds the bands, so the next band can be the same one, brought from another wavevector.", "The remaining notes are on the crystal's structure and ground state.", "Its volume ends 5% smaller than in the measured structure from which it began. The calculation leaves out thermal and zero-point expansion."], "on_the_method": {"known_error": "We have no test on magnets or on crystals of molecules or on bands as narrow as its electrons' and holes', whose masses depend strongly on the functional, and whose real carriers often hop as small polarons."}}, "run_times": {"this_property": ["r²SCAN+rVV10 single point with band energies, 4 runs (62 atoms, 64 k-points, spin-polarised): from 48 s (bands at 46 k-points) to 2.6 min (bands at 320 k-points) on 16 vCPUs (AMD EPYC), summing to 6.9 min.", "BoltzTraP2, band interpolation and Boltzmann transport (62 atoms, 6 bands, 132 irreducible k-points): 2 s on 4 vCPUs (AMD EPYC).", "Together these used 1.8 vCPU-hours."]}}